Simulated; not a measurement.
{"formula": "La12Fe6Bi", "space_group": "Im-3", "property": "magnetic moments under pressure", "method": {"name": "r²SCAN, from cells of slightly less and more volume with the shape and atoms relaxed, at 0 K", "program": "dft", "known_error": "In our tests of r²SCAN on three strongly magnetic metals, the net moment's fall with pressure was within 12% of the measured one in two of them, but three times too small in YFe₂, and in 29 crystals whose d ln m/d ln V was 1 or more, another meta-GGA found no magnetic order in half, and typically differed by a factor of two in the rest."}, "notes": ["The values leave out spin–orbit coupling.", "The remaining notes are on the crystal's structure and ground state.", "r²SCAN puts the magnetic metals Cr, Fe and Co too low in energy beside many of their compounds, so one that has been made can seem unstable, most of all where that element is among its competing phases.", "A non-collinear magnetic order, of which none was calculated, may be lower.", "r²SCAN can give a metal moments that are too large, or that the real one lacks, and can choose the wrong order."], "caution": "The crystal's structure or ground state is in some doubt; see the notes after the results.", "structure": {"cell": {"a": 10.367}, "sites": [["La", "24g", 0, 0.1971, 0.305], ["Fe", "12e", 0.1081, 0, 0.5], ["Bi", "2a", 0, 0, 0]], "relaxed_in": "r²SCAN", "starting_structure": "a guess, made by putting other elements into a known structure and scaling its cell"}, "values": {"log_moment_slope_with_log_volume": 0.92, "hydrostatic_bulk_modulus_GPa": 35.3}, "ground_state": {"method": "r²SCAN", "program": "dft", "energy_above_hull_meV_per_atom": 166, "magnetic_order": "ferrimagnetic", "kind_of_order_is_decided_in_this_method": false}, "notes_on_the_results": {"notes": ["With 2% less and more volume (steps of 0.02 in ln V), and the shape and atoms relaxed, in the same magnetic order, the pressure changes by +0.73 and −0.68 GPa, which is a bulk modulus of 35.3 GPa.", "The integral of the spin density's size, which is 1.10 μB per atom, changes by −1.86% when squeezed and by +1.81% when stretched, so d ln m/d ln V is 0.92. The net moment changes by −0.001 and −0.003 μB per formula unit.", "The remaining notes are on the crystal's structure and ground state.", "The magnetic order is undecided, since the lowest states are too close to rank with confidence.", "In its magnetic order, a distortion strains the crystal by up to 2.1% and shifts atoms by up to 0.10 Å, which is averaged out in the structure that is given."]}, "run_times": {"this_property": ["r²SCAN relaxation in a fixed cell, 8 runs (19 atoms, 192 k-points, spin-polarised): from 98 s to 14 min (both of those: 4 steps) on 16 vCPUs, summing to 42 min."]}}